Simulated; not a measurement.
{"formula": "Ba3OS2", "space_group": "P-3m1", "property": "large polarons", "method": {"name": "r²SCAN+rVV10, by Fröhlich's model and Feynman's solution of it, from the band masses, the Born charges and the vibrations at Γ, with the response to a field in r²SCAN", "program": "dft", "known_error": "In our tests on six simple semiconductors and halides, the electrons' coupling lay within 20% of the value that follows from measurements in five (listed by Devreese, arXiv:cond-mat/0004497) and was half of it in CuCl (whose measured phonon we took from memory), and holes, edges of d or f bands and compounds of Pb, Bi or Po weren't tested."}, "notes": ["Masses are in electron masses, at the polar phonons' energy from each band edge, and α is the Fröhlich coupling. The model leaves out short-range forces, which can trap a carrier whatever its α.", "The remaining notes are on the crystal's structure and ground state.", "The gap in r²SCAN+rVV10 is typically 20 to 30% too narrow, by our tests."], "values": {"electron_frohlich_coupling": 2.6, "electron_polaron_binding_meV": 95, "electron_polaron_mass_m_e": 0.84, "hole_frohlich_coupling": 3.63, "hole_polaron_binding_meV": 134, "hole_polaron_mass_m_e": 2.4, "mean_longitudinal_polar_phonon_meV": 35}, "structure": {"cell": {"a": 4.292, "c": 10.61}, "sites": [["Ba", "1a", 0, 0, 0], ["Ba", "2d", "1/3", "2/3", 0.3632], ["O", "1b", 0, 0, 0.5], ["S", "2d", "1/3", "2/3", 0.8182]], "relaxed_in": "r²SCAN+rVV10", "starting_structure": "a calculated one from the Open Quantum Materials Database"}, "ground_state": {"method": "r²SCAN+rVV10", "program": "dft", "energy_above_hull_meV_per_atom": 77, "magnetic_order": "none"}, "notes_on_the_results": {"notes": ["ε∞ is 4.42 and ε₀ is 25.1, and 1/ε∞ − 1/ε₀, as a mean over directions, is 0.185. The longitudinal polar modes that screen most lie at about 37 meV.", "Electrons, at M: the conductivity mass is 0.46, and α uses ⟨√m⟩² = 0.50. Summed over the polar modes, α is 2.60, and with a mean phonon of 35 meV the length √(ħ/2mω) is 14.7 Å. The polaron is bound by 94.7 meV, and its mass is 0.84. With the band's anisotropy, the coupling is taken to add to the polaron's mass as α = 2.89 would in a round band. By direction and band, the masses run from about 0.33 to 1.3 or more, so one mass stands for them only roughly.", "Holes, at Γ: the conductivity mass is 1.0, and α uses ⟨√m⟩² = 0.99, over 2 bands. Summed over the polar modes, α is 3.63, and with a mean phonon of 35 meV the length √(ħ/2mω) is 10.5 Å. The polaron is bound by 134 meV, and its mass is 2.4. The bands' mixing, which is left out, would make the polaron heavier. By direction and band, the masses run from about 0.36 to 2.8 or more, so one mass stands for them only roughly. Another valley at M, 0.08 eV further from the gap, is left out."]}, "run_times": {"this_property": ["r²SCAN+rVV10 finite-difference Γ-point phonons with their ground state (6 atoms, 144 k-points): 20 s on 16 vCPUs (Intel Xeon).", "r²SCAN DFPT permittivity and Born charges with their ground state (6 atoms, 144 k-points, further k-points of its own for the field's response): 10 s on 16 vCPUs (AMD EPYC).", "r²SCAN+rVV10 single point with band energies, 4 runs (6 atoms, 81 k-points): from 8 s (bands at 7 k-points) to 14 s (bands at 56 k-points) on 4 vCPUs (Intel Xeon), summing to 42 s.", "Together these used 11 vCPU-minutes."]}}